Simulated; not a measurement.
{"formula": "RbZnCl3", "space_group": "Cmc2_1", "property": "relaxed structure and formation energy", "method": {"name": "r²SCAN+rVV10", "program": "dft"}, "notes": ["The hull is built from a list of measured and predicted phases of these elements, in the same method. Most of those were relaxed by a learned potential and then loosely by DFT, which in a few left the potential's cell as it was.", "A label such as Cl1 counts that element's sites, in the structure's order.", "The formation energy is relative to bcc Rb, hcp Zn and Cl₂ molecules.", "The gap of a halide in r²SCAN+rVV10 is typically 25 to 35% too narrow, by our tests."], "values": {"formation_energy_eV_per_atom": -1.815, "energy_above_hull_meV_per_atom": 5, "cohesive_energy_eV_per_atom": 3.11, "band_gap_eV": 4.98, "gap_is_direct": true, "least_direct_gap_eV": 4.98, "density_g_per_cm3": 3.12, "volume_Å3_per_atom": 27.39, "magnetic_order": "none", "dimensions_of_bonding": 3, "is_polar": true, "nearest_neighbours_Å": {"Zn–Cl": 2.22, "Rb–Cl": 3.38}, "neighbours": {"Rb": "10 Cl at 3.38 to 3.87 Å and 1 Zn at 3.77 Å [2 more Cl at 4.44 to 4.49 Å]", "Zn": "4 Cl (2 at 2.22, 1 at 2.29 and 1 at 2.32 Å) [ZnCl₄ tetrahedron, angles 104 to 122°]", "Cl1": "2 Zn at 2.29 and 2.32 Å (98° apart) and 2 Rb at 3.66 Å", "Cl2": "1 Zn at 2.22 Å and 4 Rb (3 at 3.38 to 3.46 and 1 at 3.87 Å)"}, "shortest_distances_of_other_pairs_Å": {"Zn–Zn": 3.49}, "lowest_mixture_of_other_formulas": [{"formula": "Rb2ZnCl4", "space_group": "Pnma", "share_of_atoms": 0.7, "formation_energy_eV_per_atom": -1.991, "structure_is_from": "the Materials Project"}, {"formula": "ZnCl2", "space_group": "P4_2/nmc", "share_of_atoms": 0.3, "formation_energy_eV_per_atom": -1.424, "structure_is_from": "the Materials Project"}], "energy_above_that_mixture_meV_per_atom": 5}, "structure": {"cell": {"a": 7.265, "b": 12.691, "c": 5.942}, "sites": [["Rb", "4a", 0, 0.1362, 0], ["Zn", "4a", 0, 0.4282, 0.1207], ["Cl", "4a", 0, 0.3992, 0.5062], ["Cl", "8b", 0.2327, 0.1384, 0.5065]], "relaxed_in": "r²SCAN+rVV10", "before_relaxation": {"source": "a calculated one from the Alexandria database", "space_group": "P1", "cell": {"a": 5.998, "b": 7.165, "c": 8.599, "alpha": 66.43, "beta": 89.7, "gamma": 89.09}, "sites": [["Rb", "1a", 0, 0, 0], ["Rb", "1a", 0.4952, 0.3577, 0.4138], ["Zn", "1a", 0.4221, 0.6056, 0.819], ["Zn", "1a", 0.9182, 0.8086, 0.5104], ["Cl", "1a", 0.0027, 0.1318, 0.3422], ["Cl", "1a", 0.0286, 0.6729, 0.7914], ["Cl", "1a", 0.4847, 0.2848, 0.8443], ["Cl", "1a", 0.508, 0.7143, 0.0211], ["Cl", "1a", 0.5271, 0.8264, 0.5427], ["Cl", "1a", 0.992, 0.5967, 0.3817]]}}, "notes_on_the_results": {"notes": ["DFT reaches this structure both by itself and after a learned potential has taken the relaxation's first steps. No distortion of lower symmetry was looked for, except any that an order of spins or orbitals brings, so the crystal may be unstable against one.", "The crystal's relaxation began in space group P1 with 10 atoms in the primitive cell, and ended within 0.03 Å of the higher symmetry of space group Cmc2_1.", "Through its 4 Cl, Zn shares corners with 2 Zn (Zn–Cl–Zn 98°). That count leaves out Rb.", "Another structure of this formula, one from OQMD in space group P2_1, lies 9 meV per atom above the crystal.", "No moments survive from a start with parallel spins.", "The band gap is direct, at Γ."], "on_the_method": {"known_error": "On compounds with a large volume per atom in our tests, it missed measured formation enthalpies by 0.06 eV per atom and volumes by 1.7% on average. Its competing phases and elements may have used any of our builds. Put on one zero, their energies agreed within 0.13 meV per atom in nine of ten, but about one magnetic run in fifty ended in another state."}}, "run_times": {"relaxation_and_ground_state": ["The learned potential PET-MAD, first guess at the structure, which DFT may not use (10 atoms): 14 s on 4 vCPUs (AMD EPYC).", "r²SCAN+rVV10 single point, 2 runs (10 atoms, 36 k-points, spin-polarised): 11 to 17 s each on 16 vCPUs (Intel Xeon).", "r²SCAN+rVV10 relaxation, 5 runs (10 atoms): from 9 s (36 k-points, 2 steps) to 28 s (36 k-points, 8 steps) on 16 vCPUs (Intel Xeon), summing to 97 s.", "r²SCAN+rVV10 single point with band energies (10 atoms, 36 k-points, bands at 146 k-points): 18 s on 16 vCPUs (Intel Xeon).", "r²SCAN+rVV10 single point with band energies (10 atoms, 36 k-points, bands at 8 k-points): 18 s on 4 vCPUs (Intel Xeon).", "Together these used 40 vCPU-minutes."]}}